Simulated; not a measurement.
{"material": "amorphous Hf₅₂Si₄₈ oxynitride with 50% N", "nominal_atomic_percent": {"Hf": 20.0, "N": 30.77, "O": 30.77, "Si": 18.46}, "how_its_cells_were_made": "The learned potential PET-MAD-S 1.6 cooled 6 melts of about 104 atoms (starting temperature 4100 to 4400 K) at 91 to 98 K/ps, with its pressure corrected to DFT's, to 45% of their starting temperature, and then to 300 K in a few ps. VASP, in r²SCAN+rVV10 without spin, then relaxed each glass's atoms and volume at 0 K. Springs kept the hot anions from pairing. So fast a quench leaves more disorder than a real glass has, and the composition may really crystallise or unmix.", "cell": "Number 2 of 6. One cell's values scatter about the glass's.", "atoms_in_the_cell": {"Hf": 21, "N": 32, "O": 32, "Si": 19}, "structure": {"method": "A learned potential's quench, last relaxed in r²SCAN+rVV10 by our DFT code.", "cubic_cell_side_angstrom": 10.725, "positions_angstrom": {"Hf": [[4.08, 2.01, 6.64], [0.55, 7.69, 3.71], [7.3, 5.74, 9.02], [2.09, 7.9, 0.53], [4.89, 0.56, 3.88], [4.28, 4.52, 9.78], [5.33, 7.98, 7.71], [9.77, 7.38, 0.71], [10.71, 4.59, 2.59], [10.29, 10.48, 6.1], [9.19, 2.84, 8.08], [10.06, 6.12, 7.64], [2.67, 9.53, 5.44], [10.69, 10.47, 9.74], [8.24, 8.67, 8.81], [3.96, 5.2, 2.84], [0.16, 0.03, 2.69], [6.56, 2.03, 10.1], [1.44, 2.89, 7.79], [7.31, 6.4, 2.51], [3.0, 2.39, 1.6]], "N": [[8.82, 2.99, 10.33], [4.51, 8.68, 1.05], [5.44, 7.3, 3.34], [9.36, 0.9, 4.28], [1.38, 7.0, 7.67], [0.09, 1.79, 9.18], [6.37, 7.73, 9.65], [5.3, 1.28, 8.51], [0.8, 3.42, 0.86], [9.71, 6.47, 2.69], [2.37, 2.99, 5.93], [5.5, 3.67, 5.81], [2.71, 1.4, 8.18], [8.11, 7.28, 7.23], [0.56, 8.75, 1.79], [10.42, 1.84, 6.59], [4.14, 2.47, 10.52], [1.45, 9.03, 9.67], [3.54, 0.55, 5.32], [9.1, 9.39, 10.62], [4.37, 3.1, 2.91], [6.76, 1.95, 3.72], [6.67, 3.01, 1.17], [6.52, 10.65, 0.34], [2.06, 4.76, 3.47], [5.57, 5.96, 7.82], [6.56, 9.99, 3.82], [0.75, 9.69, 4.43], [6.18, 1.09, 6.03], [0.9, 6.23, 0.51], [10.68, 3.46, 4.31], [9.31, 6.87, 9.43]], "O": [[6.34, 4.73, 3.19], [8.37, 4.69, 7.76], [8.66, 9.44, 5.66], [3.82, 10.54, 10.19], [7.66, 8.18, 1.55], [2.15, 7.47, 5.03], [7.62, 7.45, 4.46], [7.98, 5.47, 0.65], [1.03, 5.23, 5.91], [3.74, 6.82, 10.06], [1.74, 1.11, 2.51], [5.45, 8.43, 5.79], [3.13, 4.64, 0.96], [2.19, 4.35, 9.41], [6.27, 4.02, 9.51], [4.02, 3.89, 7.89], [6.64, 9.7, 7.86], [10.68, 4.29, 8.19], [4.33, 0.6, 1.88], [3.64, 5.78, 6.08], [3.43, 8.7, 7.52], [1.28, 9.7, 7.01], [2.92, 7.15, 2.42], [9.68, 9.95, 8.08], [7.76, 1.36, 8.36], [10.45, 0.92, 0.79], [10.09, 7.23, 5.47], [3.78, 9.39, 3.62], [8.52, 10.61, 2.21], [9.01, 3.66, 2.24], [5.46, 6.08, 1.05], [8.27, 2.99, 5.74]], "Si": [[8.6, 7.83, 5.75], [7.81, 0.46, 3.62], [9.71, 2.37, 5.11], [4.89, 10.33, 0.69], [1.5, 3.95, 4.9], [6.07, 3.17, 2.69], [1.86, 8.56, 8.1], [4.19, 8.16, 2.66], [7.82, 9.74, 0.97], [4.82, 4.85, 6.79], [6.23, 8.41, 4.39], [3.84, 1.23, 9.36], [8.12, 3.83, 0.91], [2.12, 6.38, 6.27], [6.7, 2.58, 5.41], [1.6, 4.75, 0.13], [10.42, 2.38, 10.72], [6.5, 0.57, 7.58], [5.15, 7.36, 0.05]]}}, "density": {"method": "The volume that VASP's r²SCAN+rVV10 gave after the learned potential's quench.", "known_error": "It was 4% from the measured density (root mean square) in 45 oxide glasses and dense films.", "g_per_cm3": 7.06}, "thermal_conductivity": {"method": "Calculated by the harmonic theory of Allen and Feldman, in r²SCAN+rVV10 without spin, by our plane-wave PAW DFT code. That relaxed the cell's atoms again at its volume, to 0.003 eV/Å, and found its force constants by perturbation theory, at 500 eV and Γ. They were interpolated to 4×4×4 wavevectors, with the long-ranged forces of the Born charges. A mode's diffusivity sums its couplings to the others by the heat flux, and we gave that sum's delta function a Gaussian's standard deviation of 1.3 meV, which is four spacings of the lower half of the modes. The modes have Bose–Einstein statistics, and the structure is frozen at every temperature. Anharmonicity, the long free paths of sound waves, any electrons' heat and a film's interfaces are left out.", "known_error": "It usually reads low, and it failed its check on films. For about 55 bulk oxide glasses at room temperature, it gave a median 0.8 of the measured value, and 0.65 to 1.1 for eight in ten. About a quarter of those were measured as diffusivities, which we multiplied by our own heat capacities. For 19 oxide and nitride films the median was 0.8 too, but that range was 0.5 to 1.6, and it predicted the changes between one laboratory's films no better than assuming none. In–Zn and In–Ga–Zn oxides read 0.45 to 0.75, and no oxide of Hf or Zr could be checked. Other temperatures are nearly unchecked, and the cold values can be much lower still, as Si₃N₄'s was at 100 K.", "at_300_k_w_per_m_k": 0.744, "along_x_y_and_z_at_300_k_w_per_m_k": [0.774, 0.715, 0.743], "by_temperature_w_per_m_k": {"100 K": 0.341, "150 K": 0.483, "200 K": 0.594, "250 K": 0.68, "300 K": 0.744, "400 K": 0.83, "500 K": 0.881, "600 K": 0.913}}, "dielectric_response": {"method": "Perturbation theory in r²SCAN+rVV10 by our DFT code, on a shifted 2×2×2 mesh, with the ions' part from the harmonic modes at Γ. One soft mode can dominate that part in a cell.", "known_error": "These weren't themselves checked against measurements. In 356 oxide cells both constants were a median 2% above those of a method in VASP, whose static constant erred by about 25% against measured oxides. That one was 1.6 to 1.8 times too high for five of nine films with much La or Zr, and only 0.4 to 0.6 of the four highest measured constants, those of Nb₂O₅, SrTa₂O₆, LaLuO₃ and a bismuth borate.", "electronic_dielectric_constant": 4.76, "static_dielectric_constant": 18.8, "mean_born_charges_e": {"Hf": 4.76, "N": -2.79, "O": -2.38, "Si": 3.44}}, "run_times": ["r²SCAN+rVV10 relaxation, perturbation theory with a field and Allen–Feldman sums in our DFT code (104 atoms): 777 s on 16 vCPUs (AMD EPYC)."]}